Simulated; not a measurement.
{"film": "amorphous In–Ga–Zn oxide (In:Ga:Zn = 1:1:2)", "defect": "one H in an oxygen vacancy", "method": "Plane-wave PAW DFT in VASP 6.6.1, with the potentials In_d, Ga_d_GW, Zn, O and H, at 450 eV, in a periodic amorphous cell of about 72 metal atoms, made self-consistent at the one k-point (¼, ¼, ¼). Each run begins with a rough one in PBEsol, which in a charged cell gives a BRMIX warning, as it starts from neutral atoms. Every run is a single point at a structure that r²SCAN relaxed in our DFT code, in a cell that a learned potential had quenched. A defect's structure is a minimum from a search about one site. It needn't be the lowest there, nor its charge the stable one. The cell has one defect for about 100 O, and a uniform background cancels any charge. Its O are matched to the perfect film's by the least movement, which also names any vacant site, and a distance from the defect is from the nearest of that site and its H. r²SCAN and LAK are meta-GGAs, and HSE06 is a screened hybrid. A shift is a core electron's binding energy, as XPS sees it, less its element's mean in the perfect cell. An initial-state shift has no hole, and is that of the depth of r²SCAN's 1s level, for the metals too. A shift with the hole comes from the cost in total energy of taking an electron from one atom's O 1s, In 3d, Ga 2p or Zn 2p shell and out of the cell, while the valence electrons relax, without spin, and the atoms and the other core electrons are held. That cost less the 1s level's depth is set against its mean over eight O, or two atoms of that metal, drawn at random from the perfect cell, and the difference is added to the initial-state shift. A defect's cell is aligned with the perfect one on the levels of the half of the atoms that lie furthest from the defect. The atoms described are any hydroxyl's O, the nearest metal to any H on metal and, where electrons are trapped, the nearby metal or pair of metals whose spheres gain most s electrons in r²SCAN. Beside an H, those must also match the metals that hold the electrons in our DFT code. If that leaves no O or no metal, the most changed one is added, which is that within 4 Å whose 1s level the defect moves most, up or down. In, Ga and Zn count as bonded to O within 2.65, 2.35 and 2.5 Å, and to H within 2.45, 2.2 and 2.25, and H to O within 1.3.", "film's_making": "The film is modelled by 8 cubic, periodic and stoichiometric cells of 162 atoms, with no surface and no hydrogen of their own. A learned potential cooled each from a melt, at 30 K/ps from 1,900 to 700 K, at no pressure. Most compositions were cooled more slowly, but those like this one then tend to crystallise. r²SCAN relaxed the cells to zero pressure, though a cube keeps a shear stress of about 1 GPa, and aged them: it put a vacancy (neutral, and +2) or a proton at each O, or a hydride beside each metal atom, relaxed, undid that and relaxed again, and kept any form that was over 0.04 eV lower with no O–O or metal–metal bond. A wider search can still find lower ones. A sputtered or ALD film isn't made so, and its structure may differ.", "known_errors": "An initial-state shift can have the wrong sign beside a defect: in our first 450 or so defects, r²SCAN's hole added 0.4 to 1.0 eV at a hydroxyl, and took 0.3 to 1.0 eV from a metal with trapped electrons, 0.2 ± 0.1 from a hydride's metal and 0.1 ± 0.2 from an O beside a vacancy. Beside a charged defect that was alone, with no free carriers, the shifts would be roughly 0.2 eV higher for each positive charge and lower for each negative one, which can be 100% of them, and that isn't added. The few drawn atoms leave the zero of the shifts with a hole unsure by about 0.04 eV, or 8% of a shift of 0.5 eV. In five defects' cells, a cutoff of 600 eV or four k-points moved r²SCAN's shifts by at most 0.01 eV, or 2% of their mean size. Between gases, such shifts were within about 5% of those of PySCF with all electrons, though each metal had only two or three gases. No larger cell was tried, and no second code has repeated a film.", "lab_check": "Against hydroxyls' measured O 1s shifts in eight crystalline hydroxides and oxyhydroxides, r²SCAN's were 14% (0.16 eV) off on average, mostly too small, which passes our bar of 25%. LAK's and HSE06's were 12% off. In amorphous InGaZnO₄, ZnGa₂O₄ and ZnAl₂O₄, seven separations of O 1s from a metal's line, less the same in that metal's own oxide, were 92% (0.23 eV) off in r²SCAN, which misses that bar, though the sources themselves scatter by 0.1 to 0.3 eV. The shifts of metal–metal bonds in GaSe and InSe had the right sign and were 33% too small, but are too few for a test. No shift at a vacancy or a hydride was checked.", "series": "XPS shifts: single H atoms in oxygen vacancies in amorphous In–Ga–Zn oxide (In:Ga:Zn = 1:1:2)", "cell": {"name": "cell 6, site 156", "atoms_with_no_defect": "In18 Ga18 Zn36 O90", "side_Å": 12.8, "film's_density_g/cm³": 5.67}, "charge": "+1", "hydrogen_is": "H on metal", "metals_about_the_vacant_site_in_the_perfect_film": "Ga2Zn", "atoms_within_4_Å_of_the_defect_or_described_below,_by_their_numbers_in_this_cell,_xyz_in_Å": "the vacant site: 0.20 0.09 -0.45; H 161: 0.00 0.00 0.00; Ga 35: 1.11 1.04 0.75; Ga 19: -1.16 -1.17 0.63; O 144: 0.64 0.49 2.47; O 111: 2.77 0.58 0.10; O 153: -2.40 -1.06 -0.73; O 108: -1.80 2.09 -0.74; O 147: -0.30 -2.78 0.64; O 98: -2.12 -0.54 2.03; O 131: 0.64 2.86 0.61; O 95: 2.26 -2.26 -0.19; Ga 21: -2.81 0.62 -1.32; O 140: 0.01 -2.28 -2.69; Zn 63: 0.85 -3.12 -1.16; Zn 61: 3.38 -0.95 -1.07; Zn 40: -1.17 0.52 3.28; O 137: -2.16 0.73 -3.03; O 73: 0.52 2.72 -2.87; Zn 41: -1.41 2.47 -2.67; Ga 31: -1.06 3.54 0.03; Ga 23: 0.79 -1.37 -4.07", "about_this_form": ["The film doesn't go back once this defect is undone, so its changes include a lasting rearrangement."], "atoms": [{"line": "O 1s of atom 153", "is": "the most changed O within 4 Å", "neighbours_(and_how_many_O_each_metal_has)": "Ga at 1.84 Å (4 O), Ga at 1.85 Å (3 O), In at 2.13 Å (6 O)", "from_the_defect_Å": 2.73, "in_the_perfect_film": "Ga at 1.86 Å (4 O), Ga at 1.87 Å (4 O), In at 2.10 Å (6 O)", "moved_from_there_Å": 0.19, "initial-state_shift_in_r²SCAN_eV": 0.13, "of_which_the_change_from_the_perfect_film_eV": 0.41, "shift_with_the_hole_eV": {"r²SCAN": 0.43, "LAK": 0.45, "HSE06": 0.46}}, {"line": "Ga 2p of atom 35", "is": "the nearest metal to an H on metal", "neighbours": "O at 1.85, 1.86 and 1.88 Å; H at 1.70 Å; nearest metal Ga at 3.14 Å", "from_the_defect_Å": 1.7, "in_the_perfect_film": "O at 1.84, 1.87, 1.87 and 1.91 Å; nearest metal Zn at 3.11 Å", "moved_from_there_Å": 0.16, "initial-state_shift_in_r²SCAN_eV": 0.76, "of_which_the_change_from_the_perfect_film_eV": 0.56, "shift_with_the_hole_eV": {"r²SCAN": 0.6, "LAK": 0.6, "HSE06": 0.66}}], "other_atoms_within_4_Å": {"columns": "the atom (and its neighbours), its distance from the defect in Å, its initial-state shift in r²SCAN, and the change in that from the perfect film, in eV", "rows": ["Ga 19 (3 O and 1 H, was 4 O) 1.76 0.31 0.66", "O 144 (Ga2Zn) 2.60 0.32 0.01", "O 111 (InGaZn) 2.68 0.16 0.06", "O 108 (Ga2Zn) 2.84 -0.31 0.41", "O 147 (Ga2Zn) 2.87 0.00 0.24", "O 98 (GaZn2) 2.98 -0.23 0.27", "O 131 (Ga2Zn) 2.99 0.69 0.18", "O 95 (GaZn2) 3.14 -0.04 0.05", "Ga 21 (4 O) 3.17 -0.33 0.16", "O 140 (InGaZn) 3.26 -0.41 0.03", "Zn 63 (5 O) 3.35 -0.17 0.06", "Zn 61 (4 O) 3.40 -0.14 0.06", "Zn 40 (4 O) 3.52 -0.55 -0.03", "O 137 (GaZn2) 3.55 -0.62 -0.04", "O 73 (Ga2Zn) 3.58 0.24 -0.02", "Zn 41 (4 O) 3.62 0.16 0.24", "Ga 31 (4 O) 3.70 0.08 0.23", "Ga 23 (4 O) 3.95 -0.21 -0.03"]}, "initial-state_shifts_in_r²SCAN_of_the_cell's_89_O": {"mean_change_from_the_perfect_film_of_the_11_within_4_Å_eV": 0.15, "greatest_eV": {"here": 1.32, "at_the_same_sites_in_the_perfect_film": 1.36}, "number_over_+0.8_eV": {"here": 3, "at_the_same_sites_in_the_perfect_film": 3}}, "rough_addition_to_the_shifts_beside_the_defect_if_it_were_alone,_with_no_background_or_free_carriers,_as_a_point_charge_in_the_film's_calculated_static_permittivity_eV": 0.23, "mean_seconds_for_one_hole_on_16_vCPUs,_with_the_last_two_starting_from_r²SCAN's_orbitals": {"the start in PBEsol": 204, "r²SCAN": 342, "LAK": 324, "HSE06": 2314}, "run_times": ["r²SCAN ground state, with core levels and field gradients, in VASP, 2 runs (162 atoms): 575 to 601 s each on 16 vCPUs (AMD EPYC, Intel Xeon).", "single points with a core hole in r²SCAN, then LAK, then HSE06, in VASP, 2 runs (162 atoms): 3,002 to 3,368 s each on 16 vCPUs (AMD EPYC, Intel Xeon).", "LAK ground state, with core levels and field gradients, in VASP (162 atoms): 608 s on 16 vCPUs (AMD EPYC).", "HSE06 ground state, with core levels and field gradients, in VASP (162 atoms): 3,592 s on 16 vCPUs (Intel Xeon)."]}